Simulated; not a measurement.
{"series": "A free film of monoclinic (P2₁/c) Hf0.5Zr0.5O2 with (-111) faces, 5 layers of cations thick, at its crystal's own lattice, with n × (NH3 taken up) on each face of the cell", "what_changes": "the number n", "about": "These values are gathered from the members' own records, and the series may have further members that aren't given here. A pair of members is compared in the methods that have both. The methods disagree on it if two put it in opposite orders, each by more than any stated margin, and it's otherwise too close to tell if one is within that margin. Signs are counted likewise. A percentage is null where the mean size is within the margin. Agreement between methods doesn't show that they're right.", "quantities": [{"quantity": "the mean surface energy of its two faces, against free NH3 at 0 K, in J/m²", "methods_and_checks": ["Single points, in VASP unless another code is named, on r²SCAN+rVV10 structures that the learned potential PET-MAD searched, at 0 K with static nuclei. One-shot HSE06 is HSE06's energy and levels on r²SCAN+rVV10's orbitals, without self-consistency. r²SCAN+rVV10's adsorption energies of water, with no vibrations, against 10 heats measured on oxides' powders: 39% off on average (our mark is 25%), and 10 are too large in size; the changes between them are 59% off (mark 50%), and 26 of 33 go the right way. This missed our marks. r²SCAN+rVV10's adsorption energies of water and ammonia, with no vibrations, against 6 from thermal desorption off single faces of TiO2 and MgO: 24% off on average (our mark is 25%), and 5 are too large in size; the changes between them are 40% off (mark 50%), and 6 of 6 go the right way. This met our marks. r²SCAN+rVV10's surface energies with water, against 7 measured on powders: 62% off on average (our mark is 25%), and 0 are too large in size; the changes between them are 92% off (mark 50%), and 13 of 17 go the right way. This missed our marks. A search with twice the effort, from another seed, found a lower form, by over 0.02 J/m², in 3 of 34 films with an ending or moved ions that keep their phase. The largest gain was 0.09 J/m², or 8% of their mean surface energy. The records give the forms so found, but a film with no such start may have missed as much."], "members": [{"member": "n = 1", "r²SCAN+rVV10": 0.943, "r²SCAN": 0.771, "PBEsol": 0.703, "LDA": 0.803, "one-shot HSE06": 0.718}, {"member": "n = 3", "r²SCAN+rVV10": 0.283, "r²SCAN": 0.24, "PBEsol": 0.169, "LDA": -0.009, "one-shot HSE06": 0.286}], "agreement": {"margin": 0.02, "all methods": {"on_each_member's_sign": {"agree": 1, "disagree": 0, "too_close_to_tell": 1}, "on_each_pair's_order": {"agree": 1, "disagree": 0}}, "r²SCAN against r²SCAN+rVV10": {"on_each_member's_sign": {"agree": 2, "disagree": 0}, "on_each_pair's_order": {"agree": 1, "disagree": 0}, "mean_difference": -0.107, "mean_absolute_difference_as_percent_of_the_mean_size": 17.5, "mean_absolute_difference_in_changes_between_members_as_percent_of_their_mean_size": 19.5}, "PBEsol against r²SCAN+rVV10": {"on_each_member's_sign": {"agree": 2, "disagree": 0}, "on_each_pair's_order": {"agree": 1, "disagree": 0}, "mean_difference": -0.177, "mean_absolute_difference_as_percent_of_the_mean_size": 28.9, "mean_absolute_difference_in_changes_between_members_as_percent_of_their_mean_size": 19.1}, "LDA against r²SCAN+rVV10": {"on_each_member's_sign": {"agree": 1, "disagree": 0, "too_close_to_tell": 1}, "on_each_pair's_order": {"agree": 1, "disagree": 0}, "mean_difference": -0.216, "mean_absolute_difference_as_percent_of_the_mean_size": 35.2, "mean_absolute_difference_in_changes_between_members_as_percent_of_their_mean_size": 23.0}, "one-shot HSE06 against r²SCAN+rVV10": {"on_each_member's_sign": {"agree": 2, "disagree": 0}, "on_each_pair's_order": {"agree": 1, "disagree": 0}, "mean_difference": -0.111, "mean_absolute_difference_as_percent_of_the_mean_size": 18.6, "mean_absolute_difference_in_changes_between_members_as_percent_of_their_mean_size": 34.5}}}, {"quantity": "the film's energy over the compound's usual crystal, against free NH3 at 0 K, in meV per cation", "methods_and_checks": ["Single points, in VASP unless another code is named, on r²SCAN+rVV10 structures that the learned potential PET-MAD searched, at 0 K with static nuclei. One-shot HSE06 is HSE06's energy and levels on r²SCAN+rVV10's orbitals, without self-consistency. r²SCAN+rVV10's adsorption energies of water, with no vibrations, against 10 heats measured on oxides' powders: 39% off on average (our mark is 25%), and 10 are too large in size; the changes between them are 59% off (mark 50%), and 26 of 33 go the right way. This missed our marks. r²SCAN+rVV10's adsorption energies of water and ammonia, with no vibrations, against 6 from thermal desorption off single faces of TiO2 and MgO: 24% off on average (our mark is 25%), and 5 are too large in size; the changes between them are 40% off (mark 50%), and 6 of 6 go the right way. This met our marks. r²SCAN+rVV10's surface energies with water, against 7 measured on powders: 62% off on average (our mark is 25%), and 0 are too large in size; the changes between them are 92% off (mark 50%), and 13 of 17 go the right way. This missed our marks. A search with twice the effort, from another seed, found a lower form, by over 0.02 J/m², in 3 of 34 films with an ending or moved ions that keep their phase. The largest gain was 0.09 J/m², or 8% of their mean surface energy. The records give the forms so found, but a film with no such start may have missed as much."], "members": [{"member": "n = 1", "r²SCAN+rVV10": 258.7, "r²SCAN": 211.5, "PBEsol": 192.9, "LDA": 220.5, "one-shot HSE06": 197.1}, {"member": "n = 3", "r²SCAN+rVV10": 77.6, "r²SCAN": 65.9, "PBEsol": 46.4, "LDA": -2.4, "one-shot HSE06": 78.6}], "agreement": {"margin": 3.0, "all methods": {"on_each_member's_sign": {"agree": 1, "disagree": 0, "too_close_to_tell": 1}, "on_each_pair's_order": {"agree": 1, "disagree": 0}}, "r²SCAN against r²SCAN+rVV10": {"on_each_member's_sign": {"agree": 2, "disagree": 0}, "on_each_pair's_order": {"agree": 1, "disagree": 0}, "mean_difference": -29.4, "mean_absolute_difference_as_percent_of_the_mean_size": 17.5, "mean_absolute_difference_in_changes_between_members_as_percent_of_their_mean_size": 19.6}, "PBEsol against r²SCAN+rVV10": {"on_each_member's_sign": {"agree": 2, "disagree": 0}, "on_each_pair's_order": {"agree": 1, "disagree": 0}, "mean_difference": -48.5, "mean_absolute_difference_as_percent_of_the_mean_size": 28.8, "mean_absolute_difference_in_changes_between_members_as_percent_of_their_mean_size": 19.1}, "LDA against r²SCAN+rVV10": {"on_each_member's_sign": {"agree": 1, "disagree": 0, "too_close_to_tell": 1}, "on_each_pair's_order": {"agree": 1, "disagree": 0}, "mean_difference": -59.1, "mean_absolute_difference_as_percent_of_the_mean_size": 35.1, "mean_absolute_difference_in_changes_between_members_as_percent_of_their_mean_size": 23.1}, "one-shot HSE06 against r²SCAN+rVV10": {"on_each_member's_sign": {"agree": 2, "disagree": 0}, "on_each_pair's_order": {"agree": 1, "disagree": 0}, "mean_difference": -30.3, "mean_absolute_difference_as_percent_of_the_mean_size": 18.6, "mean_absolute_difference_in_changes_between_members_as_percent_of_their_mean_size": 34.6}}}, {"quantity": "the film's gap, in eV", "methods_and_checks": ["Single points, in VASP unless another code is named, on r²SCAN+rVV10 structures that the learned potential PET-MAD searched, at 0 K with static nuclei. One-shot HSE06 is HSE06's energy and levels on r²SCAN+rVV10's orbitals, without self-consistency. The crystals' ionisation energies in HSE06, one-shot or self-consistent, against 9 from photoemission on oxides and GaN: 7% off on average (our mark is 10%), and 3 are too large in size; the changes between them are 71% off (mark 50%), and 24 of 27 go the right way. This missed our marks. A search with twice the effort, from another seed, found a lower form, by over 0.02 J/m², in 3 of 34 films with an ending or moved ions that keep their phase. The largest gain was 0.09 J/m², or 8% of their mean surface energy. The records give the forms so found, but a film with no such start may have missed as much. With hydrogen on the faces, the levels depend on which of several nearly tied arrangements is lowest. In 33 of our first 94 watered films with several forms, those within 0.1 eV of each other differed by over 0.5 eV in the vacuum's step, and by up to 1.9 eV, or 30% of an ionisation energy. One-shot gaps are wider than self-consistent ones by 10% in TiO2, 32% in CeO2, and within 5% of them in our other compounds that had both."], "members": [{"member": "n = 1", "r²SCAN+rVV10": 4.16, "one-shot HSE06": 5.36}, {"member": "n = 3", "r²SCAN+rVV10": 3.73, "one-shot HSE06": 4.41}], "agreement": {"margin": 0.05, "one-shot HSE06 against r²SCAN+rVV10": {"on_each_member's_sign": {"agree": 2, "disagree": 0}, "on_each_pair's_order": {"agree": 1, "disagree": 0}, "mean_difference": 0.94, "mean_absolute_difference_as_percent_of_the_mean_size": 23.8, "mean_absolute_difference_in_changes_between_members_as_percent_of_their_mean_size": 120.9}}}, {"quantity": "the crystal's ionisation energy through the film's faces, as their mean, in eV", "methods_and_checks": ["Single points, in VASP unless another code is named, on r²SCAN+rVV10 structures that the learned potential PET-MAD searched, at 0 K with static nuclei. One-shot HSE06 is HSE06's energy and levels on r²SCAN+rVV10's orbitals, without self-consistency. The crystals' ionisation energies in HSE06, one-shot or self-consistent, against 9 from photoemission on oxides and GaN: 7% off on average (our mark is 10%), and 3 are too large in size; the changes between them are 71% off (mark 50%), and 24 of 27 go the right way. This missed our marks. A search with twice the effort, from another seed, found a lower form, by over 0.02 J/m², in 3 of 34 films with an ending or moved ions that keep their phase. The largest gain was 0.09 J/m², or 8% of their mean surface energy. The records give the forms so found, but a film with no such start may have missed as much. With hydrogen on the faces, the levels depend on which of several nearly tied arrangements is lowest. In 33 of our first 94 watered films with several forms, those within 0.1 eV of each other differed by over 0.5 eV in the vacuum's step, and by up to 1.9 eV, or 30% of an ionisation energy. One-shot gaps are wider than self-consistent ones by 10% in TiO2, 32% in CeO2, and within 5% of them in our other compounds that had both."], "members": [{"member": "n = 1", "r²SCAN+rVV10": 5.68, "one-shot HSE06": 6.41}, {"member": "n = 3", "r²SCAN+rVV10": 4.55, "one-shot HSE06": 5.28}], "agreement": {"margin": 0.05, "one-shot HSE06 against r²SCAN+rVV10": {"on_each_member's_sign": {"agree": 2, "disagree": 0}, "on_each_pair's_order": {"agree": 1, "disagree": 0}, "mean_difference": 0.73, "mean_absolute_difference_as_percent_of_the_mean_size": 14.3, "mean_absolute_difference_in_changes_between_members_as_percent_of_their_mean_size": 0.0}}}, {"quantity": "the energy of the change from the bare film, against free NH3 at 0 K, in eV for each (NH3 taken up)", "methods_and_checks": ["Single points, in VASP unless another code is named, on r²SCAN+rVV10 structures that the learned potential PET-MAD searched, at 0 K with static nuclei. One-shot HSE06 is HSE06's energy and levels on r²SCAN+rVV10's orbitals, without self-consistency. r²SCAN+rVV10's adsorption energies of water, with no vibrations, against 10 heats measured on oxides' powders: 39% off on average (our mark is 25%), and 10 are too large in size; the changes between them are 59% off (mark 50%), and 26 of 33 go the right way. This missed our marks. r²SCAN+rVV10's adsorption energies of water and ammonia, with no vibrations, against 6 from thermal desorption off single faces of TiO2 and MgO: 24% off on average (our mark is 25%), and 5 are too large in size; the changes between them are 40% off (mark 50%), and 6 of 6 go the right way. This met our marks. r²SCAN+rVV10's surface energies with water, against 7 measured on powders: 62% off on average (our mark is 25%), and 0 are too large in size; the changes between them are 92% off (mark 50%), and 13 of 17 go the right way. This missed our marks. A search with twice the effort, from another seed, found a lower form, by over 0.02 J/m², in 3 of 34 films with an ending or moved ions that keep their phase. The largest gain was 0.09 J/m², or 8% of their mean surface energy. The records give the forms so found, but a film with no such start may have missed as much."], "members": [{"member": "n = 1", "r²SCAN+rVV10": -1.334, "r²SCAN": -1.169, "PBEsol": -1.164, "LDA": -1.477, "one-shot HSE06": -0.999}, {"member": "n = 3", "r²SCAN+rVV10": -1.048, "r²SCAN": -0.875, "PBEsol": -0.876, "LDA": -1.235, "one-shot HSE06": -0.728}], "agreement": {"margin": 0.03, "all methods": {"on_each_member's_sign": {"agree": 2, "disagree": 0}, "on_each_pair's_order": {"agree": 1, "disagree": 0}}, "r²SCAN against r²SCAN+rVV10": {"on_each_member's_sign": {"agree": 2, "disagree": 0}, "on_each_pair's_order": {"agree": 1, "disagree": 0}, "mean_difference": 0.169, "mean_absolute_difference_as_percent_of_the_mean_size": 14.2, "mean_absolute_difference_in_changes_between_members_as_percent_of_their_mean_size": 2.8}, "PBEsol against r²SCAN+rVV10": {"on_each_member's_sign": {"agree": 2, "disagree": 0}, "on_each_pair's_order": {"agree": 1, "disagree": 0}, "mean_difference": 0.171, "mean_absolute_difference_as_percent_of_the_mean_size": 14.4, "mean_absolute_difference_in_changes_between_members_as_percent_of_their_mean_size": 0.7}, "LDA against r²SCAN+rVV10": {"on_each_member's_sign": {"agree": 2, "disagree": 0}, "on_each_pair's_order": {"agree": 1, "disagree": 0}, "mean_difference": -0.165, "mean_absolute_difference_as_percent_of_the_mean_size": 13.9, "mean_absolute_difference_in_changes_between_members_as_percent_of_their_mean_size": 15.4}, "one-shot HSE06 against r²SCAN+rVV10": {"on_each_member's_sign": {"agree": 2, "disagree": 0}, "on_each_pair's_order": {"agree": 1, "disagree": 0}, "mean_difference": 0.328, "mean_absolute_difference_as_percent_of_the_mean_size": 27.5, "mean_absolute_difference_in_changes_between_members_as_percent_of_their_mean_size": 5.2}}}, {"quantity": "the mean surface stress, in N/m", "methods_and_checks": ["Single points, in VASP unless another code is named, on r²SCAN+rVV10 structures that the learned potential PET-MAD searched, at 0 K with static nuclei. One-shot HSE06 is HSE06's energy and levels on r²SCAN+rVV10's orbitals, without self-consistency. It hasn't been checked against measurements. A search with twice the effort, from another seed, found a lower form, by over 0.02 J/m², in 3 of 34 films with an ending or moved ions that keep their phase. The largest gain was 0.09 J/m², or 8% of their mean surface energy. The records give the forms so found, but a film with no such start may have missed as much."], "members": [{"member": "n = 1", "r²SCAN+rVV10": 3.22}, {"member": "n = 3", "r²SCAN+rVV10": 0.62}]}]}